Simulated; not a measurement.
{"formula": "Ac2NHTe", "space_group": "I-4m2", "property": "refractive index and optical absorption", "method": {"name": "r²SCAN by independent particles, moved to HSE06's gap, without excitons, local fields, phonons or spin–orbit coupling", "program": "dft", "known_error": "In our tests on 54 crystals with direct gaps over 1.2 eV, it missed the refractive index measured below the gap by 3% on average, while Abbe numbers were about a quarter too high, and absorption near the edge was often only half the measured."}, "notes": ["If p, d or f levels of Te form a band edge, spin–orbit coupling mixes them, which can brighten a weak or forbidden transition, though not one that parity forbids, and can shrink the spread between polarisations.", "The onsets share the error of HSE06's gap. In our tests on 150 semiconductors to which it gave 1 to 4 eV, HSE06 missed the measured gap by 0.3 eV on average, and was up to about 1 eV too narrow in ionic ones.", "Coordinates of k are in the reciprocal axes of the conventional cell."], "caution": "Some of these results are doubtful; see the notes after them.", "structure": {"cell": {"a": 4.191, "c": 13.946}, "sites": [["Ac", "4e", 0, 0, 0.3478], ["N", "2c", 0, 0.5, 0.25], ["H", "2d", 0, 0.5, 0.75], ["Te", "2a", 0, 0, 0]], "relaxed_in": "r²SCAN", "starting_structure": "a calculated one from the Alexandria database"}, "values": {"refractive_index_at_long_wavelengths": 2.63, "electronic_permittivity": 6.92, "refractive_index_at_589_nm": 2.84, "refractive_index_at_589_nm_by_polarisation": {"across c": 2.84, "along c": 2.82}, "birefringence_at_long_wavelengths": 0.033, "birefringence_at_589_nm": 0.026, "abbe_number": null, "onset_of_direct_absorption_at_1_per_μm_eV": 1.98, "onset_above_band_gap_eV": 0.5, "onset_of_direct_absorption_at_10_per_μm_eV": 3.42, "direct_absorption_at_589_nm_per_μm": 1.0, "efficiency_of_an_ideal_solar_cell_0.5_μm_thick_by_direct_absorption_percent": 15.2}, "ground_state": {"method": "r²SCAN", "program": "dft", "energy_above_hull_meV_per_atom": 0, "magnetic_order": "none"}, "notes_on_the_results": {"notes": ["Every transition is moved up by 0.39 eV, which makes the least direct gap 1.74 eV, as in HSE06. The band gap in HSE06 is 1.47 eV, and without phonons nothing is absorbed between the two.", "The transition across r²SCAN's least direct gap, at the zone-boundary point k = (0, 0, 1), is weak: its Kane energy 2|p|²/m is 0.65 eV, as a mean over polarisations (0.97 across c and 0.00 along c). That is summed over the 2 transitions within about 0.03 eV of the lowest. The first transition at that point whose mean Kane energy is 1 eV or more lies 1.31 eV higher.", "Some polarisation reaches 1 per μm at 1.80 eV, and at 2.93 eV all of them do, a spread of 1.13 eV. By axis, it is first reached at 1.80 eV across c and 2.93 eV along c.", "Up to 9 eV, the mean ε₂, smoothed by 0.1 eV, has peaks of 11 at 4.5 eV and 13 at 5.4 eV.", "Light of 589 nm lies above the direct gap, so the index there is the real part of a complex one, which we haven't tested and which can change fast with the wavelength. The mean index rises by 0.1440 from 656 to 486 nm, for an Abbe number of 12.7, which doesn't count, since the crystal absorbs at or near those wavelengths.", "Sunlight (AM1.5G) offers 29.9 mA/cm² above the band gap of 1.47 eV, of which a film 500 nm thick on a mirror, with no reflection at its front, absorbs 14.2 by direct transitions. With only the radiative loss of a perfect absorber with that gap, a film's efficiency would be 15.2%.", "Spin–orbit coupling, which is left out, narrows the least direct gap by 0.35 eV, and may move the onsets by as much. The absorption at 589 nm could then be much stronger. A solar cell's efficiency could be far from this one.", "The remaining notes are on the crystal's structure and ground state.", "Without spin–orbit coupling, a narrow gap in r²SCAN of a compound of Sb, Te, Hg or Tl can be too wide as well as too narrow."]}, "run_times": {"this_property": ["HSE06 single point with band energies (5 atoms, 147 k-points, bands at 4 k-points): 21 s on 16 vCPUs (AMD EPYC).", "r²SCAN single point with independent-particle optics, 2 runs (5 atoms, 288 k-points): 18 s (1 k-point for the optics, 33 empty bands) and 2.3 min (48 empty bands, k·p interpolation between the k-points) on 4 vCPUs.", "Together these used 16 vCPU-minutes."]}}